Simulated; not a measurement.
{"formula": "SnSb2F8", "space_group": "C2/m", "property": "lattice thermal conductivity", "of": {"temperature_K": 300}, "method": {"name": "harmonic phonons by finite displacements in r²SCAN+rVV10", "program": "Our DFT code for the forces and phonopy 4.13 for the interpolation, with our own scripts for the force constants and sums", "known_error": "In our tests of r²SCAN, 11 of 136 crystals with a measured structure had an imaginary mode, and in 7 crystals whose lowest mode was at 20i to 73i cm⁻¹, VASP's lay within 9 cm⁻¹ of it."}, "notes": ["Wavevectors q are in the reciprocal axes of the conventional cell.", "The values leave out spin–orbit coupling.", "The remaining notes are on the crystal's structure and ground state.", "The gap of a halide in r²SCAN+rVV10 is typically 25 to 35% too narrow, by our tests."], "caution": "Some of these results are doubtful; see the notes after them.", "structure": {"cell": {"a": 10.718, "b": 7.467, "c": 4.637, "beta": 103.31}, "sites": [["Sn", "2a", 0, 0, 0], ["Sb", "4i", 0.3069, 0, 0.5377], ["F", "4i", 0.1239, 0, 0.657], ["F", "4i", 0.4077, 0, 0.222], ["F", "8j", 0.1968, 0.1746, 0.2509]], "relaxed_in": "r²SCAN+rVV10", "starting_structure": "a calculated one from the Alexandria database"}, "values": {"conductivity_W_per_m_K": null}, "ground_state": {"method": "r²SCAN+rVV10", "program": "our DFT code", "energy_above_hull_meV_per_atom": 120, "magnetic_order": "none"}, "notes_on_the_results": {"notes": ["No conductivity was calculated, since the Boltzmann equation needs every phonon to be real.", "There are imaginary modes at 6 of the 6 wavevectors that were calculated. The lowest calculated mode is 83i cm⁻¹ at q = (1, 0, 1/2). It has 93% of its kinetic energy on F. F moves furthest. So the crystal would distort at 0 K, unless zero-point motion prevents it. Heat can make such a structure stable, which harmonic phonons can't show."]}, "run_times": {"this_property": ["Our DFT code, r²SCAN+rVV10 single point, 23 runs (11 atoms, 64 k-points): 17 to 31 s each on 4 vCPUs (Intel Xeon), summing to 9.3 min.", "Our DFT code, r²SCAN+rVV10 single point, 69 runs (22 atoms, 32 k-points): 5 to 25 s each on 16 vCPUs, summing to 12 min.", "Our DFT code, r²SCAN DFPT permittivity and Born charges with their ground state (11 atoms, 60 k-points, further k-points of its own for the field's response): 8 s on 16 vCPUs (AMD EPYC).", "phonopy, phonon spectrum and thermal properties from given force constants (11 atoms): 2 s on 4 vCPUs (AMD EPYC).", "phonopy, phonon density of states from given force constants (11 atoms): 2 s on 4 vCPUs (AMD EPYC).", "Together these used 3.9 vCPU-hours."]}}